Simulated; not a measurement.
{"reaction": "[Zn(vinyl)Cl]2 → 2 Zn(vinyl)Cl", "what": "Splitting the dimer of chloro(vinyl)zinc, in the gas", "ligands": {"vinyl": "vinyl"}, "about": "Each species is calculated as one uncharged molecule in vacuum, in its lowest form found, whatever its form in a real solid, liquid or vapour. Molecules are chosen to fill series, and some have never been made.", "series": ["Splitting the dimer of ZnClZ, in the gas", "Splitting the dimer of Zn(vinyl)Z, in the gas"], "method": {"program": "The DFT code, in Gaussian basis sets, with all electrons and scalar relativity (X2C).", "structures": "Shapes, conformers and spins were searched with the learned potential OrbMol-v2. The lowest few of each spin were then relaxed in PBE0-D3(BJ), which also gave the harmonic vibrations. That used x2c-TZVPPall on C and H, and the energies' basis on other atoms.", "energies": "Single points on those structures, each with a search for lower electronic states, in x2c-TZVPPall (quadruple zeta from K on) with added diffuse functions, and with no counterpoise correction. Open shells are unrestricted, and so is a singlet where that lowers it. Each species has the spin that is lowest in ωB97M-V, which is the main method. ωB97M(2) is a double hybrid.", "CCSD(T)": "On restricted Hartree–Fock orbitals, in x2c-TZVPPall, plus MP2's change on going to x2c-QZVPPall with added diffuse functions. Hf to Hg instead have cc-pwCVTZ-PP and cc-pwCVQZ-PP, with core potentials. The valence is correlated, with any shells just under it, and the rest is frozen. It isn't extrapolated to a complete basis.", "thermal_terms": "An ideal gas at 1 bar, of rigid rotors with PBE0-D3(BJ)'s unscaled harmonic vibrations. The entropy of modes under about 100 cm⁻¹ is damped by Grimme's formula. Only one conformer counts, so entropies and free energies of floppy molecules are rough. All the methods share these terms, and the spin–orbit shift.", "charges_and_bond_orders": "Intrinsic charges and spin populations come from the DFT code's own form of intrinsic atomic orbitals, and bond orders are Wiberg–Mayer indices in similar orbitals.", "spin_orbit_coupling": "Only degenerate radicals' first-order lowering is counted, from their PBE0 orbitals, or for a free atom from the DFT code's built-in PBE atom."}, "check_against_measurements": "This reaction counts as unchecked, as the check had too few cases like it. On 20 measured enthalpies of splitting dimers (halides of Li, Na, K, Al, Ga, In, Sn and Fe, and Al2Me6), ωB97M-V is off by a mean of 5 kJ/mol (3.1%), and passes the marks that were set beforehand.", "check_of_the_search": "Of 139 random reactions that were searched again, with 2.5 times the effort and other random starts, 0 of 263 species and 2 of 32 saddles came out over 4 kJ/mol lower. The largest fall in a barrier was 41 kJ/mol (13%). The reaction enthalpies moved by a mean of 0.1 kJ/mol (0.04%). That leaves out 1 whose repeat hadn't ended.", "products_less_reactants": {"enthalpy_at_298_K_kJ_per_mol": {"ωB97M-V": 74.3, "PBE0-D3(BJ)": 75.1, "r²SCAN-D4": 77.4, "ωB97M(2)": 72.9, "CCSD(T)": 76.4}, "agreement": "The 5 values agree on its sign. They span 4 kJ/mol, or 6% of ωB97M-V's.", "its_parts_kJ_per_mol": {"ωB97M-V electronic energy": 78.4, "spin–orbit shift": 0.0, "PBE0-D3(BJ) zero-point energy": -1.5, "heating to 298 K": -2.6}, "PBE0-D3(BJ)_entropy_at_298_K_J_per_mol_K": 164, "ωB97M-V_Gibbs_energy_at_1_bar_kJ_per_mol": {"298 K": 25, "500 K": -11, "700 K": -47}, "D3(BJ)_dispersion's_part_of_PBE0's_value_kJ_per_mol": 13.7}, "ceilings_on_the_rate": {"method": "A rough ceiling, as no path was searched: the equilibrium constant, times the rate at which the two products would rejoin if every collision of hard spheres 5 Å across did so, and at most kT/h. A barrier to rejoining, a change of spin or the need to line up makes the real rate lower, perhaps by powers of ten. It's the forward rate alone, in the high-pressure limit, so a small molecule at a reactor's pressure can be far slower, and a surface far faster. The rates aren't checked against measurements, and an error of 10 kJ/mol changes one 8-fold at 300 °C. The methods share their entropies, whose error can be tenfold too, and isn't in the spread.", "200 °C": {"log10_of_the_rate_per_s": {"ωB97M-V": 10.0, "PBE0-D3(BJ)": 10.0, "r²SCAN-D4": 9.7, "ωB97M(2)": 10.2, "CCSD(T)": 9.8}, "spread_across_methods_in_powers_of_ten": 0.5, "in_ωB97M-V": {"set_by": "the products' parting", "ΔH_kJ_per_mol": 71, "log10_of_the_prefactor_of_exp(−ΔH/RT)_per_s": 17.9}}, "300 °C": {"log10_of_the_rate_per_s": {"ωB97M-V": 11.5, "PBE0-D3(BJ)": 11.4, "r²SCAN-D4": 11.2, "ωB97M(2)": 11.6, "CCSD(T)": 11.3}, "spread_across_methods_in_powers_of_ten": 0.4, "in_ωB97M-V": {"set_by": "the products' parting", "ΔH_kJ_per_mol": 69, "log10_of_the_prefactor_of_exp(−ΔH/RT)_per_s": 17.8}}, "400 °C": {"log10_of_the_rate_per_s": {"ωB97M-V": 12.5, "PBE0-D3(BJ)": 12.5, "r²SCAN-D4": 12.3, "ωB97M(2)": 12.7, "CCSD(T)": 12.4}, "spread_across_methods_in_powers_of_ten": 0.3, "in_ωB97M-V": {"set_by": "the products' parting", "ΔH_kJ_per_mol": 68, "log10_of_the_prefactor_of_exp(−ΔH/RT)_per_s": 17.8}}}, "species": [{"species": "[Zn(vinyl)Cl]2", "name": "chloro(vinyl)zinc dimer", "formula": "C4H6Cl2Zn2", "spin": "singlet", "starts_relaxed": {"by the learned potential": 64, "by DFT, until clearly higher": 3}, "in_PBE0-D3(BJ)": {"bonds_to_the_centre": [{"ligand": "vinyl", "count": 2, "distances_Å": {"Zn–C": 1.914}, "bond_order": 0.61, "relaxed_force_constant_N_per_m": 244, "ligand's_intrinsic_charge_e": -0.55}, {"ligand": "Cl", "count": 2, "binds": "bridging", "distances_Å": {"Zn–Cl": [2.274, 2.345]}, "sum_of_those_bonds'_orders": 0.44, "ligand's_intrinsic_charge_e": -0.72}], "angles_degrees": {"C–Zn–Cl": [126, 141], "Cl–Zn–Cl": [92]}, "distance_between_the_centres_Å": 3.196, "bond_order_between_the_centres": 0.0, "centre's_charge_e": {"intrinsic": 1.27, "Bader": 1.0}, "dipole_moment_D": 0.0, "highest_filled_level_eV": -7.78, "orbital_gap_eV": 6.95, "zero_point_energy_kJ_per_mol": 226.9, "entropy_at_298_K_J_per_mol_K": 475, "strongest_harmonic_infrared_bands_[cm⁻¹,km/mol]": [[246, 79], [308, 94], [458, 66], [569, 69], [997, 68]], "atoms_Å": "Zn 0.000 0.000 0.000; C 0.806 0.207 -2.729; C -0.113 0.553 -1.829; H 0.742 0.521 -3.768; H 1.667 -0.405 -2.478; H -0.943 1.168 -2.169; Cl 1.686 -1.335 0.937; Zn 0.585 -1.162 2.919; C -0.248 -1.408 5.636; C 0.685 -1.733 4.743; H -0.193 -1.732 6.673; H -1.114 -0.803 5.382; H 1.519 -2.342 5.087; Cl -1.095 0.181 1.984"}}, {"species": "Zn(vinyl)Cl", "name": "chloro(vinyl)zinc", "formula": "C2H3ClZn", "spin": "singlet", "starts_relaxed": {"by the learned potential": 32, "by DFT, until clearly higher": 3}, "in_PBE0-D3(BJ)": {"bonds_to_the_centre": [{"ligand": "vinyl", "count": 1, "distances_Å": {"Zn–C": 1.896}, "bond_order": 0.62, "relaxed_force_constant_N_per_m": 257, "ligand's_intrinsic_charge_e": -0.53}, {"ligand": "Cl", "count": 1, "distances_Å": {"Zn–Cl": 2.085}, "bond_order": 0.43, "relaxed_force_constant_N_per_m": 250, "ligand's_intrinsic_charge_e": -0.71}], "angles_degrees": {"C–Zn–Cl": [179]}, "centre's_charge_e": {"intrinsic": 1.24, "Bader": 0.95}, "dipole_moment_D": 2.46, "highest_filled_level_eV": -8.18, "orbital_gap_eV": 7.16, "zero_point_energy_kJ_per_mol": 112.7, "entropy_at_298_K_J_per_mol_K": 320, "strongest_harmonic_infrared_bands_[cm⁻¹,km/mol]": [[408, 33], [463, 34], [595, 38], [999, 37], [3118, 16]], "atoms_Å": "Zn 0.000 0.000 0.000; C -1.638 0.351 -2.315; C -0.784 0.916 -1.464; H -2.070 0.907 -3.144; H -1.950 -0.685 -2.238; H -0.533 1.962 -1.627; Cl 0.850 -1.022 1.606"}}], "notes_on_the_results": {"remarks": ["The dimer is bridged by 2 Cl."]}, "run_times": ["search over shapes, conformers and spins, with the learned potential OrbMol-v2, 2 runs (7 to 14 atoms): 35 to 144 s each on 4 vCPUs (AMD EPYC).", "PBE0-D3(BJ) relaxations and vibrations, in the DFT code (14 atoms): 392 s on 8 vCPUs (AMD EPYC).", "single points in four functionals, with PBE0's charges and bond orders, in the DFT code (14 atoms): 111 s on 8 vCPUs (AMD EPYC).", "PBE0-D3(BJ) relaxations and vibrations, in the DFT code (7 atoms): 181 s on 4 vCPUs (AMD EPYC).", "single points in four functionals, with PBE0's charges and bond orders, in the DFT code (7 atoms): 74 s on 4 vCPUs (AMD EPYC).", "CCSD(T) in a triple-zeta basis, and MP2 in a quadruple-zeta one, in the DFT code (14 atoms): 679 s on 16 vCPUs (AMD EPYC).", "CCSD(T) in a triple-zeta basis, and MP2 in a quadruple-zeta one, in the DFT code (7 atoms): 41 s on 8 vCPUs (AMD EPYC)."]}